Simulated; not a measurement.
{"material": "amorphous Fe₆₀Co₂₀B₁₄Zr₆", "nominal_atomic_percent": {"B": 14.0, "Co": 20.0, "Fe": 60.0, "Zr": 6.0}, "how_its_cells_were_made": "The learned potential PET-OMat-S 1.0 cooled 4 melts of about 100 atoms (starting temperature 2600 to 2800 K) at 71 to 76 K/ps, with its pressure corrected to DFT's, to 45% of their starting temperature, and then to 300 K in a few ps. VASP, in r²SCAN at one k-point, with collinear spin from a ferromagnetic start, then relaxed each glass's atoms and volume at 0 K. So fast a quench leaves more disorder than a real glass has, and the composition may really crystallise or unmix.", "cell": "Number 1 of 4. One cell's values scatter about the glass's.", "atoms_in_the_cell": {"B": 14, "Co": 20, "Fe": 60, "Zr": 6}, "structure": {"method": "A learned potential's quench, relaxed in r²SCAN by VASP.", "cubic_cell_side_angstrom": 10.457, "positions_angstrom": {"B": [[5.83, 2.17, 9.09], [0.52, 5.13, 0.2], [9.69, 3.51, 2.66], [2.47, 3.04, 2.99], [8.39, 0.3, 4.2], [7.3, 4.63, 7.6], [10.05, 6.67, 7.13], [9.4, 6.86, 3.16], [7.74, 4.83, 0.7], [4.19, 2.3, 6.14], [5.45, 7.85, 3.8], [6.49, 7.41, 7.99], [5.19, 9.17, 0.87], [1.61, 6.71, 5.02]], "Co": [[4.84, 3.91, 5.19], [9.29, 1.0, 6.14], [0.61, 0.77, 8.03], [0.35, 9.07, 9.29], [9.18, 5.6, 10.1], [2.48, 3.14, 5.11], [2.61, 1.72, 7.37], [1.04, 3.52, 1.65], [0.73, 6.32, 8.95], [3.54, 0.64, 5.26], [4.84, 9.24, 5.58], [4.79, 7.2, 1.8], [1.32, 0.74, 5.65], [7.23, 1.24, 7.89], [4.11, 1.83, 3.27], [6.65, 8.42, 2.09], [4.17, 0.53, 1.18], [8.1, 1.4, 10.41], [10.15, 7.61, 5.18], [6.76, 8.4, 10.05]], "Fe": [[4.75, 7.04, 9.84], [8.85, 7.62, 8.85], [2.63, 9.75, 7.42], [0.05, 7.45, 0.65], [4.52, 9.68, 3.24], [5.93, 9.32, 7.82], [8.95, 8.92, 2.89], [0.13, 9.31, 6.83], [2.17, 8.82, 5.16], [3.47, 3.87, 7.3], [6.82, 9.3, 4.2], [6.18, 0.26, 9.92], [1.64, 7.42, 7.06], [7.4, 3.56, 9.4], [3.46, 5.82, 5.71], [4.63, 4.27, 9.57], [3.03, 5.83, 8.49], [9.39, 2.22, 8.52], [1.0, 7.67, 3.12], [9.54, 4.72, 7.96], [3.37, 7.23, 3.69], [5.71, 5.0, 1.2], [9.59, 1.15, 2.26], [7.02, 4.63, 5.33], [6.97, 5.94, 9.42], [7.99, 4.99, 2.9], [8.79, 10.2, 8.64], [5.86, 7.15, 5.78], [7.97, 6.34, 6.8], [6.06, 3.3, 3.21], [8.75, 9.46, 0.51], [10.43, 1.02, 10.38], [5.39, 5.59, 7.55], [1.3, 5.12, 6.74], [3.57, 3.26, 1.14], [8.53, 2.46, 4.1], [4.76, 0.89, 7.61], [10.38, 10.05, 4.32], [4.1, 7.77, 7.44], [1.99, 1.4, 1.48], [7.72, 7.05, 4.25], [4.21, 9.53, 9.51], [7.84, 3.04, 1.68], [5.75, 5.85, 3.61], [5.74, 2.49, 0.68], [9.62, 3.41, 0.29], [2.41, 8.0, 9.47], [3.87, 4.59, 3.14], [8.08, 6.92, 1.27], [2.14, 0.15, 9.81], [8.27, 3.08, 6.63], [1.69, 5.05, 3.74], [0.43, 2.84, 6.55], [5.83, 3.17, 7.31], [0.67, 2.21, 3.82], [2.95, 8.76, 1.3], [10.28, 5.48, 2.07], [2.21, 10.34, 3.3], [0.61, 9.65, 1.52], [3.85, 1.82, 9.61]], "Zr": [[1.53, 3.41, 9.29], [6.32, 1.3, 5.25], [6.84, 0.55, 2.2], [9.77, 5.0, 4.93], [2.6, 5.92, 0.99], [8.02, 9.07, 6.28]]}}, "density": {"method": "The volume that VASP's r²SCAN gave after the learned potential's quench.", "known_error": "Against 31 measured amorphous metals it was 3% high on average, and its root-mean-square error in a change was 9%.", "g_per_cm3": 7.59}}